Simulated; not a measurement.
{"formula": "LiInSnO4", "space_group": "Imma", "property": "electric field gradients and quadrupole couplings", "method": {"name": "r²SCAN", "program": "dft", "known_error": "In our tests on 74 crystals, 83 quadrupole couplings of various elements lay typically 10% from the measured ones, and within 25% four times in five, though small ones can be far off."}, "notes": ["The gradients are for atoms at rest. Vzz is the tensor's principal value of largest size. A coupling is the size of eQVzz/h, for the isotope's tabulated quadrupole moment Q (Stone, IAEA, INDC(NDS)-0833, 2021). A site's number counts its element's sites in the structure's order.", "Spin–orbit coupling is left out, which can move the gradients at and beside In and Sn. In our tests it moved some heavy elements' by next to nothing, and Bi's in Bi₂Se₃ by over half.", "The remaining notes are on the crystal's structure and ground state.", "The gap in r²SCAN is typically 20 to 30% too narrow, by our tests."], "caution": "Some of these results are doubtful; see the notes after them.", "structure": {"cell": {"a": 6.255, "b": 6.363, "c": 8.957}, "sites": [["Li", "4e", 0, 0.25, 0.6116], ["In", "4a", 0, 0, 0], ["Sn", "4c", 0.25, 0.25, 0.25], ["O", "8h", 0, 0.0292, 0.2453], ["O", "8i", 0.2346, 0.25, 0.0195]], "relaxed_in": "r²SCAN", "starting_structure": "a calculated one from the Alexandria database"}, "values": {"sites": {"Li": {"Vzz_1e21_V_per_m2": 0.055, "asymmetry": 0.9, "isotope": "7Li", "quadrupole_coupling_size_MHz": 0.053, "highest_NQR_line_MHz": 0.03}, "In": {"Vzz_1e21_V_per_m2": -7.03, "asymmetry": 0.91, "Vzz_axis": "at 47° to its shortest bond (to O)", "isotope": "115In", "quadrupole_coupling_size_MHz": 131, "highest_NQR_line_MHz": 20.3}, "Sn": {"Vzz_1e21_V_per_m2": -6.46, "asymmetry": 0.97}, "O1": {"Vzz_1e21_V_per_m2": -3.49, "asymmetry": 0.85, "isotope": "17O", "quadrupole_coupling_size_MHz": 2.16, "highest_NQR_line_MHz": 0.586}, "O2": {"Vzz_1e21_V_per_m2": 3.55, "asymmetry": 0.74, "isotope": "17O", "quadrupole_coupling_size_MHz": 2.2, "highest_NQR_line_MHz": 0.607}}}, "ground_state": {"method": "r²SCAN", "program": "dft", "energy_above_hull_meV_per_atom": 29, "magnetic_order": "none"}, "notes_on_the_results": {"notes": ["By Löwdin's projections, In's p orbital along the axis of Vzz holds 0.41 electrons, and the two across it 0.39 each on average. These counts move charge from anions to cations, so they compare only between sites with like neighbours, and to about 0.03 electron. In our tests an imbalance of under 0.2 electron followed the gradient poorly.", "Where the asymmetry is near 1, Vzz's sign and axis say little."]}, "run_times": {"this_property": ["r²SCAN single point with electric field gradients (14 atoms, 6×6×6 k-mesh): 19 s on 4 vCPUs (Intel Xeon).", "r²SCAN single point (14 atoms, 6×6×6 k-mesh): 29 s on 4 vCPUs (Intel Xeon).", "Together these used 3.2 vCPU-minutes."]}}